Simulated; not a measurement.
{"formula": "CsCuS4", "space_group": "P2_12_12_1", "property": "point defect", "of": {"defect": "As on S's site", "site": ["S", "4a", 0.1506, 0.3597, 0.8486]}, "method": {"name": "r²SCAN+rVV10 supercell at one k-point, searched from several starting structures in PBEsol, corrected for its size, and set against HSE06's band edges", "program": "VASP 6.6.1, with our DFT code for the band edges and the permittivity, and pydefect 0.10.1 for the correction", "known_error": "Twenty-four acceptors' levels were 0.26 eV from measured ones on average, and mostly too deep; formation energies were 0.5 eV off for Schottky and Frenkel pairs, nearly all in halides, and a like calculation of neutral oxygen vacancies was 0.8 eV off."}, "notes": ["The remaining notes are on the crystal's structure and ground state.", "r²SCAN+rVV10 puts Cu's and Ag's filled d levels too high, so such a compound's gap is typically 0.6 to 1.1 eV too narrow, and can close."], "caution": "Some of these results are doubtful; see the notes after them.", "values": {"host_band_gap_eV": 2.85, "stable_charges": [1, 0, -1], "transition_levels": [{"charges": "+1/0", "above_valence_band_eV": 0.7, "below_conduction_band_eV": 2.14}, {"charges": "0/-1", "above_valence_band_eV": 1.48, "below_conduction_band_eV": 1.36}], "formation_energy_with_fermi_level_at_valence_band_top_eV": {"+1": 0.43, "0": 1.13, "-1": 2.61}, "formation_energy_with_fermi_level_in_mid_gap_eV": 1.13, "growth_for_these_energies": {"favours_the_defect": "most", "chemical_potentials_from_elements_at_0_K_eV": {"As": -0.9, "S": -0.05}, "in_equilibrium_with": ["solid Cs₂S₅ from the Materials Project", "solid CuS₂ from the Materials Project", "solid CsCu₃S₃ from Alexandria", "solid Cs₃AsS₄ from Alexandria"]}, "unpaired_electrons": {"+1": 0, "0": 1, "-1": 0}, "capture_of_a_carrier": {"charge_before": -1, "captures": "hole", "zero_phonon_line_eV": 1.48, "relaxation_energy_eV": 0.28, "mean_phonon_energy_meV": 22, "huang_rhys_factor": 12.8, "classical_barrier_to_nonradiative_capture_eV": 1.28, "emission_peak_if_radiative_eV": 1.2, "emission_width_at_300_K_eV": 0.29}}, "structure": {"cell": {"a": 5.208, "b": 8.713, "c": 13.472}, "sites": [["Cs", "4a", 0.1633, 0.0713, 0.3353], ["Cu", "4a", 0.0338, 0.1423, 0.0623], ["S", "4a", 0.0682, 0.568, 0.9239], ["S", "4a", 0.1212, 0.706, 0.5926], ["S", "4a", 0.1506, 0.3597, 0.8486], ["S", "4a", 0.1818, 0.9007, 0.0963]], "relaxed_in": "r²SCAN+rVV10", "starting_structure": "a measured one from the Crystallography Open Database"}, "ground_state": {"method": "r²SCAN+rVV10", "program": "our DFT code", "energy_above_hull_meV_per_atom": 5, "magnetic_order": "none"}, "notes_on_the_results": {"notes": ["Charges from +1 to −1 were calculated, in a supercell of 48 atoms whose images lie 10.2 Å apart. There, at one mean-value k-point, away from Γ, VASP relaxed eleven defect structures with PBEsol, and then, with r²SCAN+rVV10, the best at each charge that the defect held. A relaxation stops, often at its first step in the second functional, once it is predicted to gain under 4 meV more in the first or 8 meV in the second, and that gain is counted. One that runs out of steps may have up to 50 meV left. The size correction (after Kumagai and Oba) uses a static permittivity of 5.4 to 8.6 by axis. Of three sites it is on the one that is lowest at a charge of −1, by 0.84 and 0.91 eV in PBEsol. Its other charges were started only there, and on another site its levels may differ. Of the four sites that S has, only three were calculated.", "Aligned by the mean electrostatic potential, HSE06's valence-band top lies 0.55 eV below r²SCAN+rVV10's, and its conduction-band bottom 0.31 eV above r²SCAN+rVV10's, whose gap is 1.99 eV with the supercell's settings. Unless it is said below, a deep level stays put while those edges move, so its depth changes by that edge's shift.", "At a charge of −1, it has 2 S at 2.28 Å and 1 Cu at 2.37 Å, where S had 2 S at 2.11 Å and 1 Cu at 2.33 Å. At a charge of 0, with one unpaired electron and 51% of the atoms' spin on one As and one Cu, it has 2 S at 2.21 to 2.26 Å and 1 Cu at 2.39 Å, where S had 2 S at 2.11 Å and 1 Cu at 2.33 Å. At a charge of +1, it has 2 S at 2.17 to 2.24 Å and 1 Cu at 2.40 Å, where S had 2 S at 2.11 Å and 1 Cu at 2.33 Å, and one S atom has moved 0.7 Å off its site.", "These energies put the crystal 5 meV per atom above its competing phases of other formulas, which is within the functional's error, so it is taken as level with them, which narrows the chemical potentials' range or fixes them.", "At a charge of −1 the defect can capture a hole from the valence-band top, which frees 1.48 eV. The atoms then move, by 3.3 amu^½ Å in mass-weighted distance, and give 0.28 eV to phonons, so the emission peaks at 1.20 eV. Of that relaxation, 0.08 eV is the correction for the cell's size, mostly for the ions' polarisation beyond it. The motion and its forces are only those within the cell. By the forces that set off that motion, the phonons' mean energy is 22 meV, and so the Huang–Rhys factor is 13. That makes the band 0.19 eV wide at half its height in the cold, and 0.29 eV at 300 K. The two states' parabolas cross 1.3 eV up, which is the classical barrier to capture without light. Any error in HSE06's gap passes into these energies. Stiff modes rule the phonons' mean energy, so the Huang–Rhys factor is a lower bound. In our tests in GaN, this method's emission peaks were 0.15 to 0.9 eV too low.", "With the Fermi level less than 0.23 eV below the conduction-band bottom its energy is below zero, so it would form until it had pushed the Fermi level back.", "Only the nearest neighbours are listed, so longer bonds may be left out. HSE06 often makes so wide a gap too narrow, by a few tenths of an eV or, in the widest, by over 2 eV, so levels may lie further from one edge or both than is given, and one just inside the true gap may be missed. The edges' error also passes into the formation energies of charged states, and of those with a shallow or localised carrier."]}, "run_times": {"this_property": ["Our DFT code, r²SCAN single point (24 atoms, 16 k-points): 16 s on 4 vCPUs (AMD EPYC).", "Our DFT code, r²SCAN single point (24 atoms, 60 k-points): 18 s on 16 vCPUs (AMD EPYC).", "Our DFT code, r²SCAN single point with band energies, 3 runs (24 atoms, 16 k-points): from 12 s (bands at 19 k-points) to 35 s (bands at 48 k-points) on 16 vCPUs (AMD EPYC), summing to 64 s.", "Our DFT code, HSE06 single point with band energies (24 atoms, 20 k-points, bands at 3 k-points): 5.0 min on 32 vCPUs (Intel Xeon).", "Our DFT code, r²SCAN single point with band energies (24 atoms, 54 k-points, bands at 4 k-points): 11 s on 16 vCPUs (AMD EPYC).", "Our DFT code, r²SCAN DFPT Γ-point phonons, permittivity and Born charges with their ground state (24 atoms, 30 k-points, further k-points of its own for the field's response): 2.4 min on 16 vCPUs (AMD EPYC).", "pydefect, finite-size charge corrections, 11 runs: 2 to 4 s each on 4 vCPUs, summing to 29 s.", "Its runs, timed or not, include those on the perfect crystal, and any on an element, but not those behind its hull of competing phases."]}}